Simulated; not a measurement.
{"title": "Infrared bands before and after a step. First ligand exchange, on hydroxylated MgO(111), with 13.1 bridging OH per nm²: Hf(NMe₂)₄ binds at O–H and loses NMe₂ as HNMe₂", "sort": "first ligand exchange", "process": "Steps of this sort occur in a precursor's half-cycle of atomic layer deposition. These molecules and this surface are one of many combinations that were calculated for comparison, and need not be a working process.", "equation": "O–H* + Hf(NMe₂)₄ → O–Hf(NMe₂)₃* + HNMe₂", "notation": "A star marks what is bound to the surface. NMe₂ is dimethylamido.", "surface": "hydroxylated MgO(111), with 13.1 bridging OH per nm²", "molecules": ["Hf(NMe₂)₄, tetrakis(dimethylamido)hafnium (TDMAH)", "HNMe₂, dimethylamine"], "series": [{"series": "on several surfaces: Hf(NMe₂)₄ binds at X–H and loses NMe₂ as HNMe₂", "what_changes": "the surface", "here": "hydroxylated MgO(111), with 13.1 bridging OH per nm²"}, {"series": "on hydroxylated MgO(111), with 13.1 bridging OH per nm²: M(NMe₂)₄ binds at O–H and loses NMe₂ as HNMe₂", "what_changes": "the central atom M", "here": "Hf"}, {"series": "on hydroxylated MgO(111), with 13.1 bridging OH per nm²: HfL₄ binds at O–H and loses L as HL", "what_changes": "the ligand L", "here": "NMe₂"}], "method": {"structures": "The slab was cut from the bulk crystal, with 3 layers of Mg, of which the lowest is held. Both its outer planes are of OH. The cell has r²SCAN+rVV10's own lattice constants. A learned potential (or in a few steps a rule) proposed the step's product, and r²SCAN+rVV10 in our DFT code relaxed it and the surface before the step. Lower forms may exist. The periodic cell is 10.28 by 10.28 Å at 120°, with about 10 Å of vacuum along z. For this record each method relaxed all but the 36 held atoms again, in that same cell, by our quasi-Newton optimiser on VASP's forces, to 0.015 eV/Å unless a doubt says otherwise.", "dft": "Plane-wave PAW DFT in VASP 6.6.1, with a cutoff of 520 eV, the Γ point alone, Gaussian smearing of 0.01 eV, a dipole correction, and no spin unless a note says so. A value is r²SCAN+rVV10's unless it names another method.", "vibrations": "Each method's force constants are from central differences of its forces, at ±0.03 Å, or ±0.015 Å for an H on C, N, O, F or another H. Only the atoms whose positions are listed move: the added and the reacting groups, some other groups whose bond to H the step stretches, shortens or turns, and some of the atoms that hold them. The others are held in place, and atoms that a translation of the slab relates share their constants.", "bands": "A band gathers nearby modes with one assignment, and gives their summed intensity and their mean wavenumber, weighted by the intensities of r²SCAN+rVV10's modes. Another method's modes, and those with every moving H replaced by D, are matched by overlap, and left out where that is poor. Modes under 300 cm⁻¹ aren't given, nor the slab's own, nor most that are dark because like groups move out of phase. A band's coupling is the kinetic energy that the held neighbours would have as free masses, as a share of its own. It's stated from 4%, where the band is less sure, and the band is left out from 8%, or from 30% for a ligand's own motion. Some that are given still lie among the slab's own phonons, and would mix with them.", "assignments": "Our code makes the assignments, by each bond's share of the potential energy and the bends' kinetic energies. Shares are rough for bends, and for bonds in a ring or a bridge, so a name with a share under half is unsure too. “On” lists a group's bonded neighbours, and a dash says nothing of a bond's order. Symmetric and antisymmetric compare a bridge's bonds to like atoms, and otherwise the like bonds of the atom that is named first. A skeletal bend changes the directions of the named atom's bonds to heavy atoms. Its share is scaled down above 1100 cm⁻¹, where such motion is mostly recoil. A group is called hydrogen-bonded if its H points towards a C, N, O or F within 2.2 Å, and weakly so within 2.6 Å. Those limits are 2.3 and 2.9 Å for a heavier chalcogen or halogen, and 1.8 and 2.05 Å for a hydride. A force constant is the Cartesian one between the bond's two atoms, along the bond, and not a valence one.", "intensities": "An intensity is the usual double-harmonic one, per mole of cells, for only the named directions of the field. The normal one is from the slope of the whole cell's dipole, so it includes the slab's screening, and is that for a field in the vacuum. That slope is found from the forces in fields of ±0.1 V/Å in PBEsol, and otherwise from the displacements. The in-plane one sums both directions, from PBEsol's Born charges by perturbation theory, with no dipole correction. These are rough on so few k-points, and what their sum misses zero by is taken off the slab's own heavy atoms. ", "anharmonicity": "“With anharmonicity” is an estimate for stretches of H, which takes each bond as a Morse oscillator whose exponent is from DFT's forces at ±0.06 Å, with one exponent for all of a carbon's H. It's rough for hydrogen-bonded groups."}, "known_errors": ["Against 27 measured bands of groups on oxides and nitrides, mostly as powders or films, r²SCAN+rVV10's wavenumbers (with anharmonicity for stretches of H, and otherwise harmonic) are a median 1.5% off, or 27 cm⁻¹, with 11 too high. 25 are within 6%, and the worst is 9% off. Of 24 differences of 20 cm⁻¹ or more between like bands, 19 have the right sign, and their median error is 60%. 2 more measured bands couldn't be matched with a calculated one. 1 hadn't finished, and couldn't turn the verdict. That missed our marks, which were a median of 2.5%, nine in ten within 6%, four signs in five, and differences to 50%.", "Intensities weren't checked on surfaces. In 21 measured bands of 8 small gases, r²SCAN+rVV10's are a median 18% off, and lie between 0.7 and 1.6 times the measured ones, which are themselves unsure by 10 to 20%.", "The former's intensities of over 10 km/mol changed by a median of under 1% (at most 87%).", "The former's intensities of over 10 km/mol changed by a median 3% (at most 25%).", "Wavenumbers are unscaled, and are for this one structure at rest, with its periodic images moving in phase. Overtones, Fermi resonances, line widths, temperature, other conformers and sites, and coupling to groups that are held are all left out."], "before_the_step": {"moving_atoms": "H₉O₉", "modes_given": "9 of 54", "bands": [{"assignment": "O–H stretch of OH on three Mg", "at": "O85 O86 O88 O90 O91 O92 O94 O95 O96", "modes": 9, "harmonic_per_cm": {"r²SCAN+rVV10": 3904, "rev-vdW-DF2": 3779, "PBEsol": 3823}, "range_per_cm": [3899, 3904], "with_anharmonicity_per_cm": 3716, "harmonic_with_D_per_cm": 2842, "in_plane_intensity_km_per_mol": {"PBEsol": 0.0}, "bond_Å": {"r²SCAN+rVV10": 0.954, "rev-vdW-DF2": 0.964, "PBEsol": 0.963}, "force_constant_eV_per_Å2": 52.6}], "strongest_left_out_for_their_coupling": ["antisymmetric Mg–O stretch of OH on three Mg", "bend of OH on three Mg", "symmetric Mg–O stretch of OH on three Mg", "Mg–O stretch of OH on three Mg"], "agreement": "rev-vdW-DF2's wavenumbers lie a mean 3.2% below r²SCAN+rVV10's. PBEsol's wavenumbers lie a mean 2.1% below r²SCAN+rVV10's.", "positions_Å": "O85 -1.71 5.93 12.68; O86 3.42 0.00 12.68; O88 0.86 4.45 12.68; O90 -1.71 -5.94 12.68; O91 -1.71 -2.97 12.68; O92 -1.71 0.00 12.68; O94 -4.28 4.45 12.68; O95 0.86 -1.49 12.68; O96 -1.71 2.96 12.68; H97 -1.72 5.93 13.64; H98 3.42 0.00 13.64; H100 0.85 4.45 13.64; H102 -1.72 -5.93 13.64; H103 -1.72 -2.97 13.64; H104 -1.72 0.00 13.64; H106 -4.29 4.44 13.64; H107 0.85 -1.49 13.64; H108 -1.72 2.96 13.64"}, "after_the_step": {"moving_atoms": "HfMg₆C₆H₂₆N₃O₉", "modes_given": "79 of 153", "bands": [{"assignment": "O–H stretch of weakly hydrogen-bonded OH on three Mg", "at": "O85 O88", "modes": 2, "harmonic_per_cm": {"r²SCAN+rVV10": 3892, "rev-vdW-DF2": 3768, "PBEsol": 3766}, "range_per_cm": [3888, 3895], "with_anharmonicity_per_cm": 3703, "harmonic_with_D_per_cm": 2833, "bond_Å": {"r²SCAN+rVV10": 0.955, "rev-vdW-DF2": 0.965, "PBEsol": 0.966}, "force_constant_eV_per_Å2": 51.9, "hydrogen_bond": "2.37 Å from H to C"}, {"assignment": "O–H stretch of OH on three Mg", "at": "O86 O96", "modes": 2, "harmonic_per_cm": {"r²SCAN+rVV10": 3863, "rev-vdW-DF2": 3737, "PBEsol": 3770}, "with_anharmonicity_per_cm": 3675, "harmonic_with_D_per_cm": 2813, "bond_Å": {"r²SCAN+rVV10": 0.957, "rev-vdW-DF2": 0.967, "PBEsol": 0.967}, "force_constant_eV_per_Å2": 51.5}, {"assignment": "O–H stretch of weakly hydrogen-bonded OH on Hf and three Mg", "at": "O94", "modes": 1, "harmonic_per_cm": {"r²SCAN+rVV10": 3767, "rev-vdW-DF2": 3641, "PBEsol": 3632}, "with_anharmonicity_per_cm": 3577, "harmonic_with_D_per_cm": 2741, "bond_Å": {"r²SCAN+rVV10": 0.963, "rev-vdW-DF2": 0.973, "PBEsol": 0.975}, "force_constant_eV_per_Å2": 48.4, "hydrogen_bond": "2.50 Å from H to O"}, {"assignment": "O–H stretch of weakly hydrogen-bonded OH on Hf and three Mg", "at": "O95", "modes": 1, "harmonic_per_cm": {"r²SCAN+rVV10": 3728, "rev-vdW-DF2": 3598, "PBEsol": 3588}, "with_anharmonicity_per_cm": 3536, "harmonic_with_D_per_cm": 2713, "normal_intensity_km_per_mol": {"r²SCAN+rVV10": 1.5, "rev-vdW-DF2": 1.0, "PBEsol": 0.4}, "bond_Å": {"r²SCAN+rVV10": 0.966, "rev-vdW-DF2": 0.976, "PBEsol": 0.978}, "force_constant_eV_per_Å2": 47.4, "hydrogen_bond": "2.37 Å from H to O"}, {"assignment": "O–H stretch of hydrogen-bonded OH on three Mg", "at": "O90", "modes": 1, "harmonic_per_cm": {"r²SCAN+rVV10": 3622, "rev-vdW-DF2": 3464, "PBEsol": 3433}, "with_anharmonicity_per_cm": 3398, "harmonic_with_D_per_cm": 2639, "bond_Å": {"r²SCAN+rVV10": 0.968, "rev-vdW-DF2": 0.981, "PBEsol": 0.984}, "force_constant_eV_per_Å2": 45.6, "hydrogen_bond": "2.10 Å from H to N"}, {"assignment": "O–H stretch of hydrogen-bonded OH on three Mg", "at": "O92", "modes": 1, "harmonic_per_cm": {"r²SCAN+rVV10": 3447, "rev-vdW-DF2": 3304, "PBEsol": 3194}, "with_anharmonicity_per_cm": 3189, "harmonic_with_D_per_cm": 2514, "bond_Å": {"r²SCAN+rVV10": 0.976, "rev-vdW-DF2": 0.988, "PBEsol": 0.996}, "force_constant_eV_per_Å2": 41.6, "hydrogen_bond": "1.91 Å from H to N"}, {"assignment": "C–H stretch of CH₃ on N", "at": "C121 C128 C139", "modes": 3, "harmonic_per_cm": {"r²SCAN+rVV10": 3072, "rev-vdW-DF2": 2992, "PBEsol": 2993}, "range_per_cm": [3067, 3080], "with_anharmonicity_per_cm": 2944, "harmonic_with_D_per_cm": 2268, "normal_intensity_km_per_mol": {"r²SCAN+rVV10": 9.9, "rev-vdW-DF2": 9.0, "PBEsol": 6.8}, "bond_Å": {"r²SCAN+rVV10": 1.093, "rev-vdW-DF2": 1.102, "PBEsol": 1.105}, "force_constant_eV_per_Å2": 29.3}, {"assignment": "antisymmetric C–H stretch of CH₃ on N", "at": "C119 C130 C137", "modes": 3, "harmonic_per_cm": {"r²SCAN+rVV10": 3049, "rev-vdW-DF2": 2970, "PBEsol": 2976}, "range_per_cm": [3043, 3067], "with_anharmonicity_per_cm": 2914, "harmonic_with_D_per_cm": 2252, "normal_intensity_km_per_mol": {"r²SCAN+rVV10": 5.3, "rev-vdW-DF2": 4.2, "PBEsol": 5.3}, "bond_Å": {"r²SCAN+rVV10": 1.095, "rev-vdW-DF2": 1.103, "PBEsol": 1.106}, "force_constant_eV_per_Å2": 28.9}, {"assignment": "C–H stretch of CH₃ on N", "at": "C119 C121 C128 C130", "share_percent": 80, "mixed_with": "antisymmetric C–H stretch of CH₃ on N (20%)", "modes": 5, "harmonic_per_cm": {"r²SCAN+rVV10": 2935, "rev-vdW-DF2": 2853, "PBEsol": 2867}, "range_per_cm": [2924, 2941], "with_anharmonicity_per_cm": 2804, "harmonic_with_D_per_cm": 2165, "normal_intensity_km_per_mol": {"r²SCAN+rVV10": 190, "rev-vdW-DF2": 180, "PBEsol": 160}, "in_plane_intensity_km_per_mol": {"PBEsol": 120}, "bond_Å": {"r²SCAN+rVV10": 1.104, "rev-vdW-DF2": 1.113, "PBEsol": 1.114}, "force_constant_eV_per_Å2": 26.7}, {"assignment": "symmetric C–H stretch of CH₃ on N", "at": "C137", "modes": 1, "harmonic_per_cm": {"r²SCAN+rVV10": 2906, "rev-vdW-DF2": 2828, "PBEsol": 2836}, "with_anharmonicity_per_cm": 2778, "harmonic_with_D_per_cm": 2090, "normal_intensity_km_per_mol": {"r²SCAN+rVV10": 41, "rev-vdW-DF2": 34, "PBEsol": 44}, "bond_Å": {"r²SCAN+rVV10": 1.104, "rev-vdW-DF2": 1.113, "PBEsol": 1.114}, "force_constant_eV_per_Å2": 26.5}, {"assignment": "C–H stretch of CH₃ on N", "at": "C119 C121 C128 C130 C139", "modes": 6, "harmonic_per_cm": {"r²SCAN+rVV10": 2862, "rev-vdW-DF2": 2783, "PBEsol": 2804}, "range_per_cm": [2853, 2875], "by_field_per_cm": {"normal": 2867, "in_plane": 2862}, "with_anharmonicity_per_cm": 2733, "harmonic_with_D_per_cm": 2074, "normal_intensity_km_per_mol": {"r²SCAN+rVV10": 10, "rev-vdW-DF2": 10, "PBEsol": 9.9}, "in_plane_intensity_km_per_mol": {"PBEsol": 1700}, "bond_Å": {"r²SCAN+rVV10": 1.109, "rev-vdW-DF2": 1.118, "PBEsol": 1.118}, "force_constant_eV_per_Å2": 25.2}, {"assignment": "antisymmetric deformation of CH₃ on N", "at": "C119 C121 C128 C130 C137 C139", "modes": 12, "harmonic_per_cm": {"r²SCAN+rVV10": 1477, "rev-vdW-DF2": 1432, "PBEsol": 1410}, "range_per_cm": [1453, 1511], "by_field_per_cm": {"normal": 1494, "in_plane": 1475}, "harmonic_with_D_per_cm": 1064, "normal_intensity_km_per_mol": {"r²SCAN+rVV10": 12, "rev-vdW-DF2": 11, "PBEsol": 14}, "in_plane_intensity_km_per_mol": {"PBEsol": 92}}, {"assignment": "umbrella of CH₃ on N", "at": "C119 C121 C128 C130 C137 C139", "modes": 6, "harmonic_per_cm": {"r²SCAN+rVV10": 1426, "rev-vdW-DF2": 1385, "PBEsol": 1363}, "range_per_cm": [1408, 1451], "harmonic_with_D_per_cm": 1060, "normal_intensity_km_per_mol": {"r²SCAN+rVV10": 0.7, "rev-vdW-DF2": 0.5, "PBEsol": 0.9}, "in_plane_intensity_km_per_mol": {"PBEsol": 21}}, {"assignment": "rock of CH₃ on N", "at": "C119 C121 C128 C130 C137 C139", "share_percent": 73, "modes": 3, "harmonic_per_cm": {"r²SCAN+rVV10": 1258, "rev-vdW-DF2": 1218, "PBEsol": 1212}, "range_per_cm": [1257, 1261], "normal_intensity_km_per_mol": {"r²SCAN+rVV10": 12, "rev-vdW-DF2": 13, "PBEsol": 12}, "in_plane_intensity_km_per_mol": {"PBEsol": 210}}, {"assignment": "antisymmetric N–C stretch of CH₃ on N", "at": "C119 C121 C128 C130 C137 C139", "share_percent": 75, "modes": 3, "harmonic_per_cm": {"r²SCAN+rVV10": 1163, "rev-vdW-DF2": 1138, "PBEsol": 1166}, "range_per_cm": [1156, 1169], "by_field_per_cm": {"normal": 1157, "in_plane": 1164}, "harmonic_with_D_per_cm": 1169, "normal_intensity_km_per_mol": {"r²SCAN+rVV10": 7.2, "rev-vdW-DF2": 7.0, "PBEsol": 10}, "in_plane_intensity_km_per_mol": {"PBEsol": 230}, "bond_Å": {"r²SCAN+rVV10": 1.446, "rev-vdW-DF2": 1.451, "PBEsol": 1.443}, "force_constant_eV_per_Å2": 20.1}, {"assignment": "rock of CH₃ on N", "at": "C119 C121 C128 C130 C137 C139", "modes": 3, "harmonic_per_cm": {"r²SCAN+rVV10": 1148, "rev-vdW-DF2": 1113, "PBEsol": 1101}, "range_per_cm": [1144, 1150], "harmonic_with_D_per_cm": 924, "normal_intensity_km_per_mol": {"r²SCAN+rVV10": 5.7, "rev-vdW-DF2": 6.2, "PBEsol": 5.9}, "in_plane_intensity_km_per_mol": {"PBEsol": 26}}, {"assignment": "rock of CH₃ on N", "at": "C119 C121 C128 C130 C137 C139", "mixed_with": "antisymmetric N–C stretch of CH₃ on N (10%)", "modes": 6, "harmonic_per_cm": {"r²SCAN+rVV10": 1078, "rev-vdW-DF2": 1046, "PBEsol": 1038}, "range_per_cm": [1071, 1107], "harmonic_with_D_per_cm": 830, "normal_intensity_km_per_mol": {"r²SCAN+rVV10": 0.6, "rev-vdW-DF2": 0.3, "PBEsol": 0.2}}, {"assignment": "symmetric N–C stretch of CH₃ on N", "at": "C119 C121 C128 C130 C137 C139", "share_percent": 80, "modes": 3, "harmonic_per_cm": {"r²SCAN+rVV10": 962, "rev-vdW-DF2": 937, "PBEsol": 959}, "range_per_cm": [954, 986], "by_field_per_cm": {"normal": 978, "in_plane": 961}, "harmonic_with_D_per_cm": 831, "bond_Å": {"r²SCAN+rVV10": 1.448, "rev-vdW-DF2": 1.453, "PBEsol": 1.445}, "force_constant_eV_per_Å2": 19.8}, {"assignment": "bend of OH on three Mg", "at": "O92", "modes": 1, "harmonic_per_cm": {"r²SCAN+rVV10": 888, "rev-vdW-DF2": 887, "PBEsol": 929}, "harmonic_with_D_per_cm": 652}, {"assignment": "bend of OH on three Mg", "at": "O92", "modes": 1, "harmonic_per_cm": {"r²SCAN+rVV10": 852, "rev-vdW-DF2": 853, "PBEsol": 892}, "harmonic_with_D_per_cm": 625, "normal_intensity_km_per_mol": {"r²SCAN+rVV10": 0.3, "rev-vdW-DF2": 0.0, "PBEsol": 0.0}}, {"assignment": "bend of OH on Hf and three Mg", "at": "O94", "modes": 1, "harmonic_per_cm": {"r²SCAN+rVV10": 831, "rev-vdW-DF2": 811, "PBEsol": 786}, "harmonic_with_D_per_cm": 607}, {"assignment": "Hf–O stretch of O on Hf and three Mg", "at": "O91", "share_percent": 42, "mixed_with": "Mg–O stretch of O on Hf and three Mg (41%)", "modes": 1, "harmonic_per_cm": {"r²SCAN+rVV10": 675, "rev-vdW-DF2": 659, "PBEsol": 659}, "harmonic_with_D_per_cm": 674, "bond_Å": {"r²SCAN+rVV10": 1.995, "rev-vdW-DF2": 2.002, "PBEsol": 1.992}, "force_constant_eV_per_Å2": 14.1}, {"assignment": "bend of OH on three Mg", "at": "O85 O86 O88 O96", "share_percent": 63, "mixed_with": "bend of OH on Hf and three Mg (13%)", "coupling_percent": 7, "modes": 6, "harmonic_per_cm": {"r²SCAN+rVV10": 606, "rev-vdW-DF2": 596, "PBEsol": 594}, "range_per_cm": [562, 656], "by_field_per_cm": {"normal": 572, "in_plane": 607}, "harmonic_with_D_per_cm": 501}, {"assignment": "symmetric Hf–N stretch of N on two C and Hf", "at": "N120 N129 N138", "share_percent": 16, "coupling_percent": 5, "modes": 1, "harmonic_per_cm": {"r²SCAN+rVV10": 515, "rev-vdW-DF2": 502, "PBEsol": 498}, "bond_Å": {"r²SCAN+rVV10": 2.12, "rev-vdW-DF2": 2.133, "PBEsol": 2.125}, "force_constant_eV_per_Å2": 10.9}, {"assignment": "skeletal bend at N on two C and Hf", "at": "N138", "share_percent": 28, "mixed_with": "antisymmetric Hf–N stretch of N on two C and Hf (21%); rock of CH₃ on N (18%)", "modes": 1, "harmonic_per_cm": {"r²SCAN+rVV10": 509, "rev-vdW-DF2": 496, "PBEsol": 490}, "harmonic_with_D_per_cm": 437}, {"assignment": "antisymmetric Mg–O stretch of O on Hf and three Mg", "at": "O91", "share_percent": 39, "coupling_percent": 7, "modes": 1, "harmonic_per_cm": {"r²SCAN+rVV10": 503, "rev-vdW-DF2": 492, "PBEsol": 487}, "bond_Å": {"r²SCAN+rVV10": 2.022, "rev-vdW-DF2": 2.031, "PBEsol": 2.027}, "force_constant_eV_per_Å2": 3.7}, {"assignment": "antisymmetric Hf–N stretch of N on two C and Hf", "at": "N120 N129", "share_percent": 27, "mixed_with": "rock of CH₃ on N (22%)", "modes": 1, "harmonic_per_cm": {"r²SCAN+rVV10": 498, "rev-vdW-DF2": 482, "PBEsol": 475}, "harmonic_with_D_per_cm": 432, "normal_intensity_km_per_mol": {"r²SCAN+rVV10": 0.2, "rev-vdW-DF2": 0.2, "PBEsol": 0.0}, "bond_Å": {"r²SCAN+rVV10": 2.12, "rev-vdW-DF2": 2.135, "PBEsol": 2.131}, "force_constant_eV_per_Å2": 11.0}], "strongest_left_out_for_their_coupling": ["antisymmetric Mg–O stretch of OH on three Mg", "Mg–O stretch of OH on three Mg", "symmetric Mg–O stretch of OH on three Mg", "bend of OH on three Mg", "Mg–O stretch of OH on Hf and three Mg", "torsion of CH₃ on N"], "agreement": "rev-vdW-DF2's wavenumbers lie a mean 2.6% below r²SCAN+rVV10's, and it agrees on the order of 51 of 51 pairs of bands 20 to 200 cm⁻¹ apart. PBEsol's wavenumbers lie a mean 2.6% below r²SCAN+rVV10's, and it agrees on the order of 50 of 51 pairs of bands 20 to 200 cm⁻¹ apart."}, "difference_spectrum": {"about": "r²SCAN+rVV10's harmonic spectrum of the moving groups alone, after the step less before, for a field along the normal, with Gaussian lines 20 cm⁻¹ wide at half height. These are its largest peaks above 1030 cm⁻¹ that come from the bands given, each as the km/mol of one line of the same height. A band that only shifts makes a loss beside a gain, though one of the two can be too low or too weak to be listed. Gases aren't included. Nor are any groups that were held, whose intensities can change by as much or more, as an adsorbate screens or turns them.", "peaks": [{"per_cm": 3911, "mostly": "O–H stretch of OH on three Mg"}, {"per_cm": 3891, "mostly": "O–H stretch of weakly hydrogen-bonded OH on three Mg"}, {"per_cm": 3866, "mostly": "O–H stretch of OH on three Mg"}, {"per_cm": 3622, "mostly": "O–H stretch of hydrogen-bonded OH on three Mg"}, {"per_cm": 3447, "mostly": "O–H stretch of hydrogen-bonded OH on three Mg"}, {"per_cm": 3070, "gain": 9.4, "mostly": "C–H stretch of CH₃ on N"}, {"per_cm": 2935, "gain": 170, "mostly": "C–H stretch of CH₃ on N"}, {"per_cm": 2909, "gain": 44, "mostly": "symmetric C–H stretch of CH₃ on N"}, {"per_cm": 2868, "gain": 8.5, "mostly": "C–H stretch of CH₃ on N"}, {"per_cm": 1507, "gain": 6.5, "mostly": "antisymmetric deformation of CH₃ on N"}, {"per_cm": 1260, "mostly": "rock of CH₃ on N"}, {"per_cm": 1153, "gain": 11, "mostly": "antisymmetric N–C stretch of CH₃ on N"}], "held_groups": "By PBEsol's forces in fields of ±0.1 V/Å, and with each bond as a local mode, the held bonds' stretches' summed normal intensity goes from 7 to 24 km/mol for 3 O–H."}, "run_times": ["r²SCAN+rVV10 relaxation in VASP, after a rough warm-up in PBEsol, 2 runs (108 to 135 atoms): 1,248 to 2,564 s each on 16 vCPUs (AMD EPYC).", "r²SCAN+rVV10 force constants and dipole derivatives by finite differences in VASP, after a rough warm-up in PBEsol, 12 runs (108 to 135 atoms): 3,420 to 26,426 s each on 16 vCPUs (AMD EPYC, Intel Xeon).", "rev-vdW-DF2 relaxation in VASP, after a rough warm-up in PBEsol, 2 runs (108 to 135 atoms): 423 to 1,279 s each on 16 vCPUs (AMD EPYC).", "rev-vdW-DF2 force constants and dipole derivatives by finite differences in VASP, after a rough warm-up in PBEsol, 12 runs (108 to 135 atoms): 1,598 to 11,284 s each on 16 vCPUs (AMD EPYC).", "PBEsol relaxation in VASP, after a rough warm-up in PBEsol, 2 runs (108 to 135 atoms): 268 to 931 s each on 16 vCPUs (AMD EPYC).", "PBEsol force constants and dipole derivatives by finite differences in VASP, after a rough warm-up in PBEsol, 12 runs (108 to 135 atoms): 556 to 4,498 s each on 16 vCPUs (AMD EPYC, Intel Xeon).", "PBEsol Born charges by perturbation theory in VASP, after a rough warm-up in PBEsol, 2 runs (108 to 135 atoms): 989 to 7,355 s each on 16 vCPUs (AMD EPYC, Intel Xeon).", "PBEsol forces in two fields along the normal in VASP, after a rough warm-up in PBEsol, 2 runs (108 to 135 atoms): 341 to 454 s each on 16 vCPUs (AMD EPYC)."]}